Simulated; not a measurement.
{"formula": "Ac2Ta2O7Cl2", "space_group": "C2/m", "property": "refractive index and optical absorption", "method": {"name": "r²SCAN by independent particles, moved to HSE06's gap, without excitons, local fields, phonons or spin–orbit coupling", "program": "dft", "known_error": "In our tests on 54 crystals with direct gaps over 1.2 eV, it missed the refractive index measured below the gap by 3% on average, while Abbe numbers were about a quarter too high, and absorption near the edge was often only half the measured."}, "notes": ["The onsets share the error of HSE06's gap. In our tests on 35 oxides of early transition metals to which it gave over 4 eV, HSE06's gap was always wider than the measured one, mostly an edge of absorption, by 1.0 eV on average.", "Coordinates of k are in the reciprocal axes of the conventional cell.", "The remaining notes are on the crystal's structure and ground state.", "In a wide-gap oxide of Ti, V, Nb, Ta, Mo or W, the gap in r²SCAN is typically 0 to 15% below the measured edge of absorption, by our tests."], "caution": "Some of these results are doubtful; see the notes after them.", "structure": {"cell": {"a": 15.77, "b": 4.001, "c": 7.088, "beta": 112.62}, "sites": [["Ac", "4i", 0.3134, 0, 0.3344], ["Ta", "4i", 0.0328, 0, 0.29], ["O", "2a", 0, 0, 0], ["O", "4i", 0.0768, 0, 0.649], ["O", "4i", 0.1667, 0, 0.4185], ["O", "4i", 0.4611, 0, 0.6776], ["Cl", "4i", 0.3244, 0, 0.9272]], "relaxed_in": "r²SCAN", "starting_structure": "a guess, made by putting other elements into another crystal's structure, and relaxing or resizing it with learned potentials"}, "values": {"refractive_index_at_long_wavelengths": 2.05, "electronic_permittivity": 4.19, "refractive_index_at_589_nm": 2.09, "refractive_index_at_589_nm_by_polarisation": {"at 3° from c": 2.07, "nearly perpendicular to the bc plane": 2.08, "along b": 2.11}, "birefringence_at_long_wavelengths": 0.032, "birefringence_at_589_nm": 0.039, "abbe_number": 36, "onset_of_direct_absorption_at_1_per_μm_eV": 4.74, "onset_above_band_gap_eV": 0.31, "onset_of_direct_absorption_at_10_per_μm_eV": 5.51, "direct_absorption_at_589_nm_per_μm": 0, "efficiency_of_an_ideal_solar_cell_0.5_μm_thick_by_direct_absorption_percent": 0.0}, "ground_state": {"method": "r²SCAN", "program": "dft", "energy_above_hull_meV_per_atom": 23, "magnetic_order": "none"}, "notes_on_the_results": {"notes": ["Every transition is moved up by 0.97 eV, which makes the least direct gap 4.54 eV, as in HSE06. The band gap in HSE06 is 4.43 eV, and without phonons nothing is absorbed between the two.", "The transition across r²SCAN's least direct gap, at the zone-boundary point k = (1, 0, 0), is forbidden or nearly so: its Kane energy 2|p|²/m is under 0.01 eV. The first transition at that point whose mean Kane energy is 1 eV or more lies 1.60 eV higher.", "Some polarisation reaches 1 per μm at 4.58 eV, and at 5.20 eV all of them do, a spread of 0.63 eV. The first polarisation lies along b and the last nearly perpendicular to the bc plane, 90° apart. In between, the strongest absorption falls back to 1.5 per μm, at 4.72 eV.", "Up to 12 eV, the mean ε₂, smoothed by 0.1 eV, has peaks of 4.4 at 6.5 eV and 6.4 at 10.0 eV.", "Spin–orbit coupling, which is left out, narrows the least direct gap by 0.06 eV, and may move the onsets by as much."]}, "run_times": {"this_property": ["HSE06 single point with band energies (13 atoms, 36 k-points, bands at 6 k-points): 18 s on 16 vCPUs (AMD EPYC).", "r²SCAN single point with independent-particle optics, 2 runs (13 atoms, 80 k-points): 45 s (1 k-point for the optics, 59 empty bands) and 15 min (77 empty bands, k·p interpolation between the k-points) on 4 vCPUs (Intel Xeon).", "Together these used 67 vCPU-minutes."]}}